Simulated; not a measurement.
{"formula": "HfW2", "space_group": "Fd-3m", "property": "surface energy and work function", "of": {"face": "(1 1 1)", "terminations": ["W, with Hf at 0.55 Å beneath it as cut", "Hf, with 3 W at 1.64 Å beneath it as cut"]}, "method": {"name": "r²SCAN on a slab", "program": "dft", "known_error": "In our r²SCAN tests, work functions were 0.2 eV too low on average and up to 0.7 (37 faces of 16 crystals), and five elements' mean surface energies within 21% of measurement; compounds' are untested."}, "notes": ["The surface stress is rough: in our test on one face of a metal, it went from 0.8 to 1.9 N/m with the mesh and the thickness.", "The cut breaks 36.1 Hf–W (3.15 Å), 12.0 Hf–Hf (3.29 Å) and 12.0 W–W (2.68 Å) bonds per nm², for the two new faces together.", "The slab's two sides differ, so its energy and stress are their means, and any pair of numbers is in the order of the terminations.", "The slab is bare and stoichiometric. A learned potential (PET-OMat) chose its cut and starting positions, from which r²SCAN relaxed it, with its middle held. A reconstruction may have been missed, and no other thickness was tried.", "The values leave out spin–orbit coupling."], "caution": "The crystal's structure or ground state is in some doubt; see the notes after the results.", "structure": {"origin_choice": 2, "cell": {"a": 7.587}, "sites": [["Hf", "8a", 0.125, 0.125, 0.125], ["W", "16d", 0.5, 0.5, 0.5]], "relaxed_in": "r²SCAN", "starting_structure": "a measured one from the Crystallography Open Database", "slab": {"atoms": 24, "thickness_A": 17.5, "surface_cell": {"a": 5.36, "b": 5.36, "gamma": 120.0}}}, "values": {"mean_surface_energy_J_per_m2": 3.45, "work_function_eV": [3.25, 2.89], "mean_tensile_surface_stress_averaged_over_directions_N_per_m": 1.7, "outer_atoms_move_out_from_slab_middle_A": [{"W": -0.21}, {"Hf": -0.29}]}, "ground_state": {"method": "r²SCAN", "program": "dft", "energy_above_hull_meV_per_atom": 0, "magnetic_order": "none"}, "notes_on_the_results": {"notes": ["Another cut of this face gives 3.46 J/m².", "The remaining notes are on the crystal's structure and ground state.", "Only estimates put some other structures of this formula higher, so one may still be lower. They rest partly on a stored DFT result in the DFT code's r²SCAN, and partly on a structure that a learned potential relaxed, and DFT didn't."]}, "run_times": {"this_property": ["The learned potential PET-OMat, first guess at the structure, which DFT may not use (6 atoms): 8 s on 4 vCPUs (Intel Xeon).", "The learned potential PET-OMat, screening and relaxations of candidate slabs, 4 runs (at most 112 atoms): from 34 s (1 face) to 2.8 min (7 faces) on 16 vCPUs, summing to 4.6 min.", "r²SCAN relaxation in a fixed cell, 6 runs (cell with vacuum): from 42 s (24 atoms, 49 k-points, 6 steps) to 3.9 min (60 atoms, 20 k-points, 5 steps) on 16 vCPUs (AMD EPYC), summing to 9.8 min.", "r²SCAN single point, 8 runs: from 45 s (24 atoms, 121 k-points, cell with vacuum) to 4.5 min (60 atoms, 48 k-points, cell with vacuum) on 16 vCPUs (AMD EPYC), summing to 13 min.", "r²SCAN single point, 4 runs: from 43 s (6 atoms, 1,815 k-points) to 2.2 min (6 atoms, 2,178 k-points) on 4 vCPUs, summing to 7.2 min.", "Together these used 7.7 vCPU-hours.", "These runs were for 6 cuts of its faces together."]}}